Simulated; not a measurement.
{"formula": "Rb3CuHg2Cl8", "space_group": "P-3m1", "property": "effective masses", "method": {"name": "r²SCAN+rVV10 without spin–orbit coupling or phonons, as the bare bands' conductivity masses, averaged over each edge's carriers at 300 K", "program": "The DFT code and BoltzTraP2 26.3.1"}, "notes": ["A carrier's mass is the harmonic mean over directions.", "The distance to the next band is the least at one k-point, among the states within 0.1 eV of the edge.", "Spin–orbit coupling on its heavy atoms can change the masses markedly.", "The remaining notes are on the crystal's structure and ground state.", "r²SCAN binds monovalent Cu in halides too weakly against divalent Cu and the metal, by 0.3 to 0.5 eV for each Cu atom in our tests against measurement. So it makes the real CuCl, CuBr and CuI unstable, and halides with less Cu too stable.", "r²SCAN+rVV10 puts Cu's and Ag's filled d levels too high, so such a compound's gap is typically 1 to 2 eV too narrow, and can close."], "caution": "Some of these results are doubtful; see the notes after them.", "values": {"electron_mass_mₑ": 0.44, "electron_masses_by_direction_mₑ": {"in the ab plane": 0.37, "along c": 0.71}, "electron_density_of_states_mass_mₑ": 0.44, "effective_density_of_conduction_states_at_300_K_per_cm3": 7.3e+18, "conduction_bottom_at": "Γ", "distance_to_the_next_conduction_band_eV": 0.98, "hole_mass_mₑ": 2.7, "hole_masses_by_direction_mₑ": {"in the ab plane": 1.8, "along c": 32}, "hole_density_of_states_mass_mₑ": 12, "effective_density_of_valence_states_at_300_K_per_cm3": 1.1e+21, "valence_top_at": "L", "distance_to_the_next_valence_band_eV": 0.0}, "structure": {"cell": {"a": 7.081, "c": 9.374}, "sites": [["Rb", "1a", 0, 0, 0], ["Rb", "2d", "1/3", "2/3", 0.3972], ["Cu", "1b", 0, 0, 0.5], ["Hg", "2d", "1/3", "2/3", 0.81], ["Cl", "2d", "1/3", "2/3", 0.0664], ["Cl", "6i", 0.1564, 0.8436, 0.6659]], "relaxed_in": "r²SCAN+rVV10", "starting_structure": "a calculated one from the Alexandria database"}, "ground_state": {"method": "r²SCAN+rVV10", "program": "dft", "energy_above_hull_meV_per_atom": 72, "magnetic_order": "none"}, "notes_on_the_results": {"notes": ["The valence band comes within 0.02 eV of its top at Γ too.", "The gap of these bands, 0.59 eV, is well under HSE06's with spin–orbit coupling, 1.64, so their edges may be other states than the real ones, or have other shapes."], "on_the_method": {"known_error": "These bands' gap is far from HSE06's, which our tests don't cover, and a light band's mass can then be off by a factor of two or more."}}, "run_times": {"this_property": ["r²SCAN+rVV10 single point with band energies, 6 runs (14 atoms, 72 k-points): from 9 s (bands at 135 k-points) to 34 s (bands at 320 k-points) on 16 vCPUs, summing to 1.8 min.", "BoltzTraP2, band interpolation and Boltzmann transport (14 atoms, 3 bands, 424 irreducible k-points): 7 s on 4 vCPUs (AMD EPYC).", "Together these used 30 vCPU-minutes."]}}